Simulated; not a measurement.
{"formula": "SrCa2TeO6", "space_group": "R-3", "property": "refractive index and optical absorption", "method": {"name": "r²SCAN by independent particles, moved to HSE06's gap, without excitons, local fields, phonons or spin–orbit coupling", "program": "dft", "known_error": "In our tests on 54 crystals with direct gaps over 1.2 eV, it missed the refractive index measured below the gap by 3% on average, while Abbe numbers were about a quarter too high, and absorption near the edge was often only half the measured."}, "notes": ["If p, d or f levels of Te form a band edge, spin–orbit coupling mixes them, which can brighten a weak or forbidden transition, though not one that parity forbids.", "The remaining notes are on the crystal's structure and ground state.", "The gap in r²SCAN is typically 20 to 30% too narrow, by our tests."], "values": {"refractive_index_at_long_wavelengths": 1.79, "electronic_permittivity": 3.21, "refractive_index_at_589_nm": 1.81, "refractive_index_at_589_nm_by_polarisation": {"across c": 1.82, "along c": 1.81}, "birefringence_at_long_wavelengths": 0.008, "birefringence_at_589_nm": 0.008, "abbe_number": 49, "onset_of_direct_absorption_at_1_per_μm_eV": 5.82, "onset_above_band_gap_eV": 0.61, "onset_of_direct_absorption_at_10_per_μm_eV": 6.11, "direct_absorption_at_589_nm_per_μm": 0, "efficiency_of_an_ideal_solar_cell_0.5_μm_thick_by_direct_absorption_percent": 0.0}, "structure": {"cell": {"a": 5.924, "c": 14.107}, "sites": [["Sr", "3a", 0, 0, 0], ["Ca", "6c", 0, 0, 0.2769], ["Te", "3b", 0, 0, 0.5], ["O", "18f", 0.0174, 0.2709, 0.5815]], "relaxed_in": "r²SCAN", "starting_structure": "a calculated one from the Open Quantum Materials Database"}, "ground_state": {"method": "r²SCAN", "program": "dft", "energy_above_hull_meV_per_atom": 87, "magnetic_order": "none"}, "notes_on_the_results": {"notes": ["Every transition is moved up by 1.14 eV, which makes the least direct gap 5.64 eV, as in HSE06. The band gap in HSE06 is 5.21 eV, and without phonons nothing is absorbed between the two.", "The transition across r²SCAN's least direct gap, at Γ, is forbidden or nearly so: its Kane energy 2|p|²/m is under 0.01 eV. The first transition at that point whose mean Kane energy is 1 eV or more lies 0.21 eV higher.", "The polarisations' onsets lie close together: their spread, from where one reaches 1 per μm to where all do, is 0.01 eV.", "Up to 13 eV, the mean ε₂, smoothed by 0.1 eV, has peaks of 1.9 at 6.9 eV and 6.7 at 10.5 eV.", "The onsets share the error of HSE06's gap. In our tests on crystals other than halides to which it gave 4 to 6 eV, HSE06 missed 14 measured band gaps by 0.4 eV on average, nearly always too narrow, and 28 edges of absorption by as much, either way."]}, "run_times": {"this_property": ["HSE06 single point with band energies (10 atoms, 50 k-points, bands at 3 k-points): 14 s on 16 vCPUs (AMD EPYC).", "r²SCAN single point with independent-particle optics (10 atoms, 5×5×5 k-mesh, 87 bands, k·p interpolation between the k-points): 34 s on 4 vCPUs (AMD EPYC).", "r²SCAN single point with independent-particle optics (10 atoms, 5×5×5 k-mesh, 1 k-point for the optics, 35 empty bands): 10 s on 4 vCPUs (AMD EPYC).", "Together these used 6.7 vCPU-minutes."]}}